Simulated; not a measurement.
{"formula": "Ca6RhPt", "space_group": "Amm2", "property": "optical response and colour of a metal", "method": {"name": "r²SCAN+rVV10", "program": "dft", "known_error": "In our tests on 21 metals, its reflectance near 633 nm missed the measured one by 4 percentage points in the median, but by 19 to 28 in copper, TiN and AuAl₂, and in an earlier test by 38 in VN."}, "notes": ["The spectrum is that of independent particles, without local fields or spin–orbit coupling. The free electrons' damping isn't calculated, but taken as 0.1 eV. The transitions between bands are smeared by 0.1 eV, and their lifetimes, which would smooth peaks and dips, are left out.", "A reflectance is a flat surface's at normal incidence, and the colour is that of its mirror reflection in daylight. They and ε are means over polarisations. The film is free-standing and has that mean ε, and the sunlight is AM1.5G. The sphere is far smaller than the wavelength, and a value for a range is a mean over photon energy.", "Local fields would change ε most for light polarised perpendicular to its layers.", "The lowest plasmon is taken as the first energy at which ε₁ rises through zero with an ε₂ under 2, or under 5 if that zero is sharp. The strongest peak of energy loss can lie far higher. Over 8 eV ε₁ often grazes zero, so the plasmon can be many eV wide, and another zero could have counted. Its energy hasn't been tested against measurement."], "structure": {"cell": {"a": 9.374, "b": 4.061, "c": 12.547}, "sites": [["Ca", "2a", 0, 0, 0], ["Ca", "2b", 0.5, 0, 0.1616], ["Ca", "4c", 0.1796, 0, 0.7326], ["Ca", "4c", 0.3149, 0, 0.432], ["Rh", "2a", 0, 0, 0.3384], ["Pt", "2b", 0.5, 0, 0.8271]], "relaxed_in": "r²SCAN+rVV10", "starting_structure": "a calculated one from the Open Quantum Materials Database"}, "values": {"unscreened_plasma_energy_of_free_electrons_eV": 2.76, "least_unscreened_plasma_energy_over_polarisations_eV": 2.4, "polarisation_of_plasmon_and_onset": "along c", "lowest_plasmon_eV": 9.58, "interband_onset_eV": null, "reflectance_percent": {"450 nm": 48, "550 nm": 54, "633 nm": 60, "650 nm": 61}, "permittivity_at_633_nm": {"ε1": -6.6, "ε2": 9.8}, "interband_ε2": {"0.5 eV": 57, "0.75 eV": 39, "1 eV": 29, "1.25 eV": 25, "1.5 eV": 15, "2 eV": 9.3, "3 eV": 5.0, "5 eV": 3.0}, "plasmonic_quality_−ε1/ε2_at_633_nm": 0.68, "colour_CIELAB": {"L*": 79, "a*": 1, "b*": 7, "C*": 7}, "sunlight_absorbed_by_an_opaque_piece_percent": 39, "daylight_through_a_10_nm_film_percent": 44, "width_of_hyperbolic_range_eV": 0.0, "absorption_of_a_small_sphere_in_water_um2_per_um3": {"400 to 700 nm": 38, "700 to 1350 nm": 6.6}, "mean_interband_ε2_from_800_to_2500_nm": 31}, "ground_state": {"method": "r²SCAN+rVV10", "program": "dft", "energy_above_hull_meV_per_atom": 13, "magnetic_order": "none"}, "notes_on_the_results": {"notes": ["The free electrons' plasma energy is 2.76 eV (2.4 along a, 2.8 along b and 3.0 along c). The plasmon is given for light polarised along c, where the crystal conducts best. With the transitions between bands, the lowest plasmon lies at 9.58 eV, where that polarisation's ε₁ rises through zero and ε₂, with the free electrons' part, is 0.58.", "For light polarised along c, the ε₂ of the transitions between bands is already over 1 at 0.3 eV, the lowest energy that is looked at, so no onset is given. A clear window, in which it stays under 1 just above the plasmon, is looked for only where the plasmon lies under 5 eV.", "At 633 nm, depending on the polarisation, it reflects 60% along a, 58% along b and 63% along c, a contrast of 5 points.", "The absorption of a small sphere of it in water has no strong, clear peak between 0.5 and 5 eV, but rises to 87 μm² per μm³ by 5 eV. The sphere's plasmon needs ε₁ near −3.5 and a small ε₂.", "From 5.99 eV to 6.15 eV, ε₁ is negative for one polarisation and positive for another, and that is the widest of several such stretches. But to count as hyperbolic it has to be larger in size than ε₂ in both, and no such range is 0.05 eV wide. Within that stretch it comes nearest at 6.08 eV, where ε is −0.67 + 2.5i along a, 0.10 + 2.9i along b and −0.30 + 2.5i along c."]}, "run_times": {"this_property": ["r²SCAN+rVV10 single point with independent-particle optics (8 atoms, 288 k-points, 144-point k-mesh for the optics, 153 bands, k·p interpolation between the k-points): 2.2 min on 4 vCPUs (AMD EPYC)."]}}